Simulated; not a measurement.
{"step": "Al(CH3CH(CH2)CH3)3* → Al(CH3CH(CH2)CH3)2* + CH3CH(CH2)CH3*", "covered_by": "Ru*, 36 in the cell, or 22.3 a nm²", "abbreviations": {"CH3CH(CH2)CH3": "isobutyl, C4H9"}, "face": "RuAl(100)", "about": "Part of a network of reactions for the thermal atomic layer deposition of RuAl on itself. The slab was cut from the crystal at rev-vdW-DF2's lattice (a = 2.993 Å), and is 8.8 Å thick, with its lowest 57% of atoms held and Al outermost. In rev-vdW-DF2 it had the lowest surface energy of 8 endings of 5 low-index faces that aren't polar, each in its smallest cell, at chemical potentials midway between those of the film's equilibria with its two neighbouring solids. In rev-vdW-DF2's tests of this slab with Cl, CO and an adatom, a finer k-mesh than the energies' moved an energy of adsorption by up to 0.02 eV (0.9%), a wider cell (where the site was the same) by 0.02 eV (0.9%), and more held layers by 0.02 eV (1.2%), where the percentages are of those energies' mean size.", "method": "Plane-wave PAW DFT in our DFT code. rev-vdW-DF2 made the structures and vibrations, from starts that learned potentials proposed, and r²SCAN+rVV10, optB88-vdW and RPBE are single points on those structures. optB88-vdW is close kin to rev-vdW-DF2, so their agreement shows little. RPBE has no dispersion, so it binds large fragments too weakly, to the slab and to each other. A star marks what is adsorbed. Energies are electronic, with no zero-point energy unless they say so. PET-MAD ran with D3 dispersion. The slab is Al72Ru54, with its lowest 72 atoms held, in a cell of 1.61 nm² by 32.5 Å, with a dipole correction. Its k-mesh is 2×2 shifted for structures and 3×3 for energies, which are extrapolated from a Gaussian smearing of 0.2 eV. Each energy had a search for lower electronic states. rev-vdW-DF2's also tested for a magnet, and the other methods have spin only where it found one. In a bond or a structure the slab's atoms are marked (s) and the layer's (l), and z is from the slab's highest atom under the layer alone. Atoms count as bonded within 1.22 times the sum of their covalent radii plus 0.1 Å, and hollows of different stacking aren't told apart. Wavenumbers are with the slab held still, so by the reduced mass the stretch of a bond to one of its atoms is too low, by up to about half where that atom is much the lighter. The layer is held still too, so the stretch of a heavy atom's bond to one of its light atoms can be several times too low. The layer serves as the surface. Its atoms stay near their places in the lowest arrangement found in which all touch the slab, and none of the slab's moves by over about 1.8 Å. Each energy is taken against that layer alone. Whatever the equation names is added to the whole layer. Whether such a layer would form, or last at a process's temperature, isn't tested here. Each reactant and product is at its lowest found, in a cell of its own with the whole layer.", "the_layer_alone_in_rev-vdW-DF2": {"copies_by_their_bonds": {"Ru to 4 Al and 1 Ru": 18, "Ru to 1 Al": 10, "no bond to the slab": 8}, "contacts_of_bonding_length_between_copies": {"Ru–Ru": 124}}, "search": "The learned potential PET-MAD began 18 scans and 40 guesses with the bonds half made, and refined the lowest. DFT tried 2 of its lowest paths, and a lower one may exist. Moves between sites are taken to be faster than the step.", "known_errors": ["Against 15 barriers of small molecules on Ru, Rh, Ir and NiAl, derived from measurements (three are those of functionals that match molecular beams, one of them RPBE), the mean absolute error was 0.41 eV (46% of the mean size) in rev-vdW-DF2, 0.50 (55%) in r²SCAN+rVV10, 0.35 (39%) in optB88-vdW and 0.16 (18%) in RPBE. On average rev-vdW-DF2 put the 7 from the gas 0.56 eV (77%) too low, the 5 splittings on the surface 0.29 eV (31%) too low and the 3 recombinations 0.28 eV (22%) too high. In rev-vdW-DF2, 29 differences between them of over 0.2 eV (0.87 on average) were 58% off, and 86% had the right sign. So rev-vdW-DF2 missed our pass mark (0.2 eV and 25%, with differences under 50% off and 85% right in sign). RPBE met it. Trends between faces are barely tested. No measured case had a halogen, a precursor or a large ligand, or was on Mo or a silicide.", "In all 26 whole reactions that were checked against tabulated enthalpies (of metal halides, carbonyls and RuO₄), all four methods put the way from the gaseous precursor to the film too far uphill, by a mean 1.6 to 1.9 eV a molecule (47% to 57% of the mean size). Their spread doesn't show this error, and how it's shared among the steps is unknown.", "That check is of clean faces. Among spectators only two values were checked, water's binding among O on Ru and CO's barrier to burning among O on Rh (with 0.44 of a layer, against the measured 0.5), and the mean absolute error was 0.18 eV (20% of the mean size) in rev-vdW-DF2, 0.33 (37%) in r²SCAN+rVV10, 0.18 (21%) in optB88-vdW and 0.27 (30%) in RPBE. These are too few for a pass.", "A lower arrangement may exist. A fragment that is no step's reactant has seldom had such a start.", "Of 161 random states and tops on covered faces, a search twice as long from another seed found one lower by over 0.1 eV for 29 (18%), by 1.12 eV at most, and only a higher one for 25. It found one for 1 of the 2 that had none.", "In 14 random cases with no spin in the narrower cells, VASP's r²SCAN+rVV10 gave the saddles' heights over their two ends within 0.008 eV of this program's on average (1.0% of their mean size), and 0.04 eV at worst."], "outcome": "On the lowest proposed path DFT found no saddle, and its start relaxed straight to the products. The top is no stationary point: DFT relaxed it with its reacting coordinates held where PET-MAD's path was highest, and with springs on any other bond within the adsorbate that was about to part. Its distances from the slab were held too, as a first relaxation slid away from that point or was otherwise unsound.", "top_above_the_reactants_eV": {"covered": {"rev-vdW-DF2": 0.03, "r²SCAN+rVV10": 0.06, "optB88-vdW": 0.06, "RPBE": 0.09, "range": "0.06 eV, of values near zero (0.03 eV without RPBE)"}, "clean": {"rev-vdW-DF2": 0.71, "r²SCAN+rVV10": 1.01, "optB88-vdW": 0.62, "RPBE": 0.34}}, "top_above_the_free_molecule_eV": {"covered": {"rev-vdW-DF2": -4.12, "r²SCAN+rVV10": -4.28, "optB88-vdW": -4.0, "RPBE": -1.34, "range": "2.94 eV, 86% of their mean size (0.28 eV without RPBE)", "signs": "agree"}, "clean": {"rev-vdW-DF2": -0.97, "r²SCAN+rVV10": -0.82, "optB88-vdW": -1.16, "RPBE": 0.55}}, "rates": {"about": "By transition-state theory, at kT/h over the highest in free energy of the top and the two sides, with no tunnelling, diffusion or count of equivalent paths. Where two fragments meet, a constant is per site, and is to be multiplied by both coverages. The adsorbate's atoms vibrate harmonically on a rigid slab, with imaginary modes and those under 50 cm⁻¹ raised to that, which understates the entropy of what is loosely bound. They leave out the layer's own vibrations and the entropy of its arrangements. The products apart have no energy here, so no rise to them is counted.", "°C": [200, 300, 400], "forward": {"rev-vdW-DF2_zero_point_change_to_the_top_eV": -0.04, "rev-vdW-DF2_prefactor_over_the_top_at_300_°C_per_s": "4.5e+12", "log10_rate_constant_per_s": {"rev-vdW-DF2": [12.7, 12.7, 12.7], "r²SCAN+rVV10": [12.4, 12.5, 12.5], "optB88-vdW": [12.5, 12.5, 12.6], "RPBE": [12.1, 12.2, 12.3], "range": [0.6, 0.5, 0.4], "range_without_RPBE": [0.3, 0.2, 0.2]}}, "from_the_gas": {"about": "Of an ideal gas that is trapped at every collision, and then either leaves or takes this step, on 15 sites a nm².", "collisions_per_site_and_s_at_10_Pa": [5700.0, 5200.0, 4800.0], "log10_chance_per_collision": {"rev-vdW-DF2": [0.0, 0.0, 0.0], "r²SCAN+rVV10": [0.0, 0.0, 0.0], "optB88-vdW": [0.0, 0.0, 0.0], "RPBE": [0.0, 0.0, 0.0], "range": [0.0, 0.0, 0.0], "range_without_RPBE": [0.0, 0.0, 0.0]}}}, "in_rev-vdW-DF2": {"apart": {"Al(CH3CH(CH2)CH3)3*": "Al to 4 Ru; C to 1 Ru (×3); H to 1 Ru (×2)"}, "along_the_path": {"top": {"eV_against_the_top_on_the_structures_mesh": 0.0, "parting_Al1–C28_Å": 3.23, "bonded": "Al to 4 Ru; C to 1 Ru (×4); H to 1 Ru (×2)"}, "after": {"eV_against_the_top_on_the_structures_mesh": -0.22, "parting_Al1–C28_Å": 2.91, "bonded": "Al to 4 Ru; C to 1 Ru (×3); H to 1 Ru (×2)"}}, "at_the_top": {"bonds_to_the_slab_Å": {"Al1–Ru(l)": [2.54, 2.54, 2.62, 2.72], "C2–Ru(l)": [2.18], "C11–Ru(l)": [2.41], "H12–Ru(l)": [1.93], "C28–Ru(l)": [2.17], "C31–Ru(l)": [2.4], "H32–Ru(l)": [1.81]}, "own_bonds_Å": {"Al1–C2": 2.37, "C2–C5": 1.53, "C5–C7": 1.53, "C5–C11": 1.52, "C11–H12": 1.15, "Al1–C15": 1.97, "C15–C18": 1.54, "C18–H19": 1.15, "C18–C20": 1.52, "C18–C24": 1.52, "C28–C31": 1.54, "C31–H32": 1.19, "C31–C33": 1.53, "C31–C37": 1.53}, "bader_charge_e": 0.56, "bader_charges_e": {"Al1": 1.89, "C2": -0.39, "C5": 0.09, "C7": 0.02, "C11": -0.09, "C15": -0.65, "C18": 0.07, "C20": 0.03, "C24": 0.01, "C28": -0.23, "C31": -0.02, "C33": 0.01, "C37": 0.03}, "work_function_eV": {"the_layer_alone": 5.03, "with_it": 4.13}, "moment_of_the_cell_μB": {"the_layer_alone": 4.89, "with_it": 2.97}, "wavenumbers_cm-1": "54i 27 38 53 67 84 87 93 99 112 114 131 161 172 189 202 209 218 234 242 245 248 264 277 296 354 359 372 382 388 418 438 465 506 525 582 586 608 655 781 798 816 819 854 881 922 928 930 933 944 945 977 980 996 1023 1029 1045 1057 1107 1114 1124 1139 1152 1162 1164 1183 1214 1239 1251 1256 1285 1311 1338 1341 1345 1357 1358 1363 1367 1386 1388 1416 1418 1421 1422 1432 1437 1439 1442 1444 1445 1526 1635 1985 2345 2361 2776 2841 2862 2864 2870 2879 2910 2911 2918 2923 2929 2943 2948 2956 2975 2981 2982 2987 2991 2994 2994 2999 3000 3001", "structure_Å": "Al1 0.00 0.00 4.83; C2 -0.02 2.31 5.35; H3 0.51 3.27 5.17; H4 0.69 1.77 6.01; C5 -1.29 2.57 6.17; H6 -1.84 1.61 6.30; C7 -0.91 3.11 7.55; H8 -1.80 3.27 8.18; H9 -0.25 2.40 8.07; H10 -0.38 4.07 7.45; C11 -2.25 3.54 5.48; H12 -2.86 2.95 4.70; H13 -1.70 4.44 5.11; H14 -3.04 3.91 6.15; C15 -0.02 -0.94 6.57; H16 0.99 -0.90 7.02; H17 -0.72 -0.54 7.32; C18 -0.39 -2.39 6.21; H19 0.03 -2.63 5.17; C20 0.27 -3.43 7.12; H21 1.37 -3.32 7.10; H22 -0.07 -3.29 8.16; H23 0.02 -4.45 6.81; C24 -1.89 -2.59 6.13; H25 -2.36 -1.86 5.45; H26 -2.35 -2.46 7.13; H27 -2.15 -3.60 5.76; C28 3.16 0.64 5.08; H29 3.47 -0.41 5.18; H30 2.40 0.85 5.85; C31 4.35 1.57 5.40; H32 5.08 1.89 4.52; C33 3.92 2.84 6.13; H34 3.10 3.36 5.60; H35 4.75 3.54 6.24; H36 3.55 2.57 7.14; C37 5.43 0.80 6.17; H38 5.00 0.44 7.12; H39 5.78 -0.07 5.59; H40 6.29 1.44 6.39; Ru(l) 0.29 -2.01 3.17; Ru(l) -0.05 1.95 3.20; Ru(l) -1.84 -0.20 3.09; Ru(l) 2.17 0.18 3.20; Ru(l) -2.27 3.82 3.08; Ru(l) 4.00 2.20 3.11"}}, "doubts": ["Some of these results are doubtful; see the notes after them."], "notes_on_the_results": {"doubts": ["Al(CH3CH(CH2)CH3)3* has a moment in r²SCAN+rVV10 that differs from rev-vdW-DF2's by over 2 μB, so that energy may include the slab's own magnetism.", "In rev-vdW-DF2 3 of 4 starts of Al(CH3CH(CH2)CH3)3* didn't stay as they were. The lowest of those became Al(CH3CH(CH2)CH3)2* + CH3CH(CH2)CH3*, 0.04 eV above the given state, which may be short-lived.", "On PET-MAD 28 of 112 starts of Al(CH3CH(CH2)CH3)3* broke up, so it may split as it lands. Its state is only the lowest that stayed whole.", "The top has a moment in r²SCAN+rVV10 and RPBE that differs from rev-vdW-DF2's by over 2 μB, so that energy may include the slab's own magnetism.", "The layer alone has a moment in r²SCAN+rVV10 and RPBE that differs from rev-vdW-DF2's by over 2 μB, so that energy may include the slab's own magnetism."]}, "run_times": ["a search for a fragment's layers with the learned potential PET-MAD (164 atoms): 3,886 s on 16 vCPUs (AMD EPYC).", "anneals by molecular dynamics, and relaxations with a learned potential, and not DFT (162 atoms): 92 s on one shared H100.", "relaxations with a learned potential, and not DFT (162 atoms): 1 s on one shared H100.", "rev-vdW-DF2 relaxation of a slab in our DFT code, 3 runs (162 atoms): 983 to 1,100 s each on 16 vCPUs (AMD EPYC, Intel Xeon).", "rev-vdW-DF2 single point on a slab in our DFT code, with a search for lower electronic states, 3 runs (162 to 202 atoms): 1,357 to 2,293 s each on 32 vCPUs (AMD EPYC, Intel Xeon).", "a search for a fragment's poses with the learned potential PET-MAD (202 atoms): 6,008 s on 16 vCPUs (Intel Xeon).", "a search for a step's saddles with the learned potential PET-MAD (202 atoms): 4,709 s on 16 vCPUs (Intel Xeon).", "rev-vdW-DF2 search for a saddle and its ends in our DFT code, with the learned potential PET-MAD choosing the steps, 2 runs (202 atoms): 19,797 to 20,657 s each on 16 vCPUs (AMD EPYC, Intel Xeon).", "r²SCAN+rVV10 single point on a slab in our DFT code, with a search for lower electronic states, 2 runs (162 to 202 atoms): 618 to 4,126 s each on 32 vCPUs (AMD EPYC, Intel Xeon).", "optB88-vdW single point on a slab in our DFT code, with a search for lower electronic states, 2 runs (162 to 202 atoms): 279 to 589 s each on 32 vCPUs (AMD EPYC, Intel Xeon).", "RPBE single point on a slab in our DFT code, with a search for lower electronic states, 2 runs (162 to 202 atoms): 319 to 630 s each on 32 vCPUs (AMD EPYC, Intel Xeon).", "rev-vdW-DF2 single point on a slab in our DFT code, with a search for lower electronic states (162 atoms): 372 s on 16 vCPUs (AMD EPYC).", "rev-vdW-DF2 relaxation of a held top in our DFT code, with the learned potential PET-MAD choosing the steps, 2 runs (202 atoms): 954 to 1,117 s each on 16 vCPUs (Intel Xeon).", "rev-vdW-DF2 force constants of an adsorbate by finite differences in our DFT code, 7 runs (202 atoms): 4,033 to 11,668 s each on 16 vCPUs (Intel Xeon)."]}